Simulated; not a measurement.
{"material": "amorphous SiO₂/largely crystalline HfO₂ with an oxide layer of 75% Lu and 25% W", "family": "dipole layers between amorphous silica and largely crystalline hafnia", "design": {"dopant": "W", "codopant": "Lu", "share": 75}, "added_cations_1e14_per_cm2": {"Lu": 5.44, "W": 1.81}, "method": "Learned potentials made this structure. NEP89 quenched the two films, and PET-MAD relaxed them, and then, with every mass set to 25 u, melted the middle of the stack at 5000 K, held it at 3200 K for 4.5 ps, cooled it to 1400 K in 9 ps and then to 100 K, and relaxed it. r²SCAN at 500 eV (PAW, Γ point, dipole correction) then relaxed it for up to 12 steps, towards 0.12 eV/Å. Atoms tagged 0 stayed where the potentials put them, and those tagged 2 moved as one body. The undoped stacks' and crystalline oxides' values were calculated beforehand in the DFT code, with the same PAW files. A threshold shift is the vacuum step of a blank, which is the same stack with a layer of HfO₂, less this stack's.", "check_against_measurements": "This method missed its check: for six elements, differences between mean shifts were 0.32 V off, where 0.25 was allowed and predicting no change gives 0.44. That supports a large change's direction, and not its size. The other quantities are unchecked. No measured shift was compared for Lu. No measured shift was compared for W.", "limits": "There is no silicon channel, gate metal or fixed charge, and the layer was put at the interface by hand. The potentials have no explicit long-range electrostatics. PET-MAD's energies favour large dipoles more than r²SCAN's do, so it probably exaggerates differences between layers. The slab's free faces can set its gap. The melt's height is fixed by an assumed volume for each oxide, which the added thickness mostly repeats.", "note": "This is one small glass. Its step scatters from glass to glass by 0.6 to 1.2 V, depending on the layer, so only the mean of many is a prediction. A state's shares are as the DFT code divides it among the atoms, and another division would give other shares.", "zero_of_the_shifts": "The blank only adds HfO₂ to HfO₂, which should shift nothing, yet its vacuum step lies 0.26 ± 0.05 V from that of the stack with no layer, for an unknown cause. So the zero of these shifts is unsure by about that much, and those from the blank were mostly more negative than the measured ones. This layer's mean shift is negative from the blank and positive from the stack with no layer, so the calculation doesn't show which way it moves a threshold.", "threshold_shift_of_all_cells_V": {"mean": -0.104, "standard_error": 0.07, "cells": 127, "mean_from_the_stack_with_no_layer": 0.164}, "r2SCAN": {"vacuum_step_hafnia_less_silica_eV": -2.064, "slab_gap_eV": 2.977, "highest_filled_state_shares": {"O": 0.84, "Si": 0.01, "Hf": 0.01, "W": 0.0, "Lu": 0.15}, "lowest_empty_state_shares": {"O": 0.38, "Si": 0.0, "Hf": 0.04, "W": 0.56, "Lu": 0.02}, "threshold_shift_V": 0.384, "largest_force_left_eV_per_angstrom": 0.093, "dopants": {"Lu": {"effective_coordination_number": 4.46, "oxygen_bond_angstrom": 2.15, "share_of_its_oxygens_on_Si": 0.35, "share_of_its_oxygens_on_Hf": 0.5}, "W": {"effective_coordination_number": 4.4, "oxygen_bond_angstrom": 1.827, "share_of_its_oxygens_on_Si": 0.1, "share_of_its_oxygens_on_Hf": 0.6}}, "Si_O_Si_bridges": 44, "oxygens_on_one_Si": 8, "O_O_bonds": 0}, "structure_from_the_learned_potentials": {"cell_angstrom": [10.5, 10.5, 30.0], "elements": "O O Si O O Si O Si Si O O O Si O O O O O O O O O O Si O O O O O Si Si O Si Si O O O O Si O O O O Si Si O Si Si Si O O Si Si O Si O O O Si O O O Si O Si O O Si O O O Si O O Hf O O O Hf O Hf O O O O O O Hf O O Hf O O O O O Hf O Hf O Hf O Hf O Hf Hf O Hf Hf Hf O Hf O O Hf O O Hf O Hf O Hf O O O O O O O O Hf Hf O Hf O O O O Hf O Hf O O O O O O O W O O O O O Lu Lu Lu O Lu O W O O Lu O O Lu", "tags": "10111001000001111011110001100110010111100010001010000010110100100001101012122121121112211211112112221122221222212121212211221221111211122221121211111111111111111111111", "positions_angstrom": [[3.593, 9.013, 13.139], [4.267, 9.809, 9.02], [2.507, 2.774, 10.673], [9.048, 4.037, 14.134], [1.452, 2.599, 11.946], [1.011, 0.326, 6.973], [6.202, 9.382, 7.1], [7.386, 0.107, 12.24], [4.406, 6.244, 7.442], [1.91, 1.123, 5.872], [3.037, 5.492, 7.832], [6.726, 3.792, 5.412], [10.164, 8.204, 6.86], [1.069, 6.592, 10.382], [0.378, 2.137, 14.396], [1.537, 0.169, 13.051], [8.648, 4.012, 11.515], [7.624, 4.59, 7.83], [2.315, 9.365, 10.803], [8.122, 9.53, 11.253], [3.901, 3.316, 11.189], [2.756, 1.285, 10.111], [8.337, 10.475, 8.091], [10.288, 6.881, 9.402], [7.386, 8.302, 9.139], [1.853, 3.786, 9.562], [8.105, 6.302, 13.216], [5.408, 3.419, 7.694], [9.9, 5.67, 8.396], [2.173, 9.298, 12.431], [5.137, 9.23, 13.64], [10.489, 1.35, 7.678], [3.357, 1.663, 6.398], [1.259, 6.449, 12.01], [8.288, 2.269, 6.759], [10.448, 5.684, 12.638], [2.563, 5.727, 12.532], [4.049, 1.434, 16.902], [7.829, 8.077, 10.626], [9.252, 4.658, 5.908], [2.946, 2.609, 7.679], [0.332, 9.541, 6.247], [5.31, 9.876, 15.085], [2.288, 4.052, 8.008], [7.985, 3.82, 6.44], [8.599, 2.178, 9.394], [7.836, 2.86, 10.671], [4.647, 9.438, 7.479], [2.8, 10.3, 9.555], [0.233, 6.815, 6.225], [1.908, 10.267, 8.197], [6.268, 4.406, 8.683], [8.918, 1.454, 7.997], [4.84, 5.424, 6.076], [9.008, 4.931, 12.805], [10.433, 8.205, 8.474], [1.122, 8.014, 12.716], [6.567, 3.703, 10.089], [7.622, 9.087, 7.754], [9.148, 7.143, 10.54], [4.16, 0.255, 6.626], [5.475, 5.844, 8.65], [1.592, 1.794, 13.368], [4.175, 7.852, 7.232], [10.364, 5.351, 6.864], [8.543, 8.26, 6.701], [1.026, 4.237, 7.007], [6.5, 6.6, 12.793], [6.64, 7.272, 11.328], [4.233, 2.712, 5.482], [7.415, 1.626, 11.633], [5.255, 3.833, 6.097], [2.85, 0.824, 20.656], [6.638, 0.857, 24.527], [6.957, 2.585, 20.445], [6.642, 4.356, 24.537], [1.387, 0.855, 24.528], [10.048, 9.372, 15.576], [2.683, 9.597, 24.159], [5.406, 7.752, 17.245], [9.728, 4.197, 19.075], [9.408, 2.605, 22.768], [9.328, 3.963, 17.03], [5.525, 0.998, 20.814], [4.252, 4.179, 17.173], [9.08, 7.857, 24.58], [6.686, 6.103, 22.576], [4.276, 4.37, 19.23], [0.375, 2.494, 18.973], [6.683, 9.606, 22.57], [1.691, 6.106, 20.449], [0.2, 6.088, 18.98], [5.534, 7.808, 20.72], [8.161, 0.905, 20.738], [6.688, 2.613, 22.574], [5.007, 3.346, 14.909], [0.035, 4.233, 15.484], [1.435, 6.101, 22.576], [2.685, 2.6, 24.162], [6.639, 7.858, 24.529], [9.578, 0.797, 19.34], [0.076, 6.142, 15.483], [7.935, 9.603, 24.154], [4.155, 9.599, 22.768], [0.021, 0.854, 23.054], [7.936, 2.603, 24.158], [0.387, 9.614, 18.997], [7.936, 6.104, 24.161], [2.684, 6.098, 24.163], [0.02, 7.854, 23.055], [3.828, 7.851, 24.586], [4.274, 0.9, 19.099], [3.833, 4.349, 24.588], [7.74, 7.768, 16.045], [5.269, 7.851, 23.058], [0.315, 7.856, 20.907], [4.158, 6.101, 22.775], [9.634, 7.946, 19.246], [1.387, 7.85, 24.531], [0.024, 4.354, 23.058], [0.327, 0.834, 20.941], [1.781, 9.597, 20.469], [9.08, 0.851, 24.579], [9.407, 9.605, 22.762], [8.139, 4.461, 20.337], [3.828, 0.846, 24.581], [1.438, 2.61, 22.574], [2.826, 4.413, 20.724], [0.321, 4.299, 20.871], [8.43, 9.606, 18.711], [6.983, 6.115, 20.496], [5.274, 4.353, 23.062], [5.595, 4.346, 20.904], [1.754, 2.598, 20.498], [1.939, 3.677, 16.034], [4.16, 2.603, 22.774], [1.434, 9.602, 22.572], [9.083, 4.352, 24.582], [5.269, 0.851, 23.056], [5.788, 2.705, 18.769], [4.256, 7.846, 19.134], [1.391, 4.353, 24.536], [8.198, 6.509, 18.399], [9.408, 6.104, 22.772], [7.75, 1.138, 16.331], [3.233, 9.574, 18.888], [8.348, 2.478, 18.828], [2.963, 2.326, 14.067], [3.652, 2.937, 15.994], [8.177, 7.753, 20.621], [3.184, 6.145, 18.904], [3.179, 2.654, 19.039], [8.22, 10.465, 13.588], [2.825, 7.838, 20.682], [7.204, 3.005, 17.033], [6.638, 9.796, 16.635], [9.686, 7.701, 14.529], [5.816, 5.893, 18.834], [6.945, 9.649, 20.383], [5.848, 10.137, 12.472], [6.853, 6.618, 17.13], [6.736, 5.096, 16.283], [5.755, 5.23, 12.814], [9.41, 0.692, 15.024], [5.875, 7.756, 13.738], [5.742, 10.016, 18.587], [3.991, 4.237, 12.964]]}, "structure_after_r2SCAN": {"cell_angstrom": [10.5, 10.5, 30.0], "elements": "O O Si O O Si O Si Si O O O Si O O O O O O O O O O Si O O O O O Si Si O Si Si O O O O Si O O O O Si Si O Si Si Si O O Si Si O Si O O O Si O O O Si O Si O O Si O O O Si O O Hf O O O Hf O Hf O O O O O O Hf O O Hf O O O O O Hf O Hf O Hf O Hf O Hf Hf O Hf Hf Hf O Hf O O Hf O O Hf O Hf O Hf O O O O O O O O Hf Hf O Hf O O O O Hf O Hf O O O O O O O W O O O O O Lu Lu Lu O Lu O W O O Lu O O Lu", "tags": "10111001000001111011110001100110010111100010001010000010110100100001101012122121121112211211112112221122221222212121212211221221111211122221121211111111111111111111111", "positions_angstrom": [[3.621, 9.004, 13.148], [4.267, 9.809, 9.02], [2.552, 2.785, 10.62], [9.134, 4.032, 14.099], [1.553, 2.641, 11.935], [1.011, 0.326, 6.973], [6.202, 9.382, 7.1], [7.399, 0.114, 12.218], [4.406, 6.244, 7.442], [1.91, 1.123, 5.872], [3.037, 5.492, 7.832], [6.726, 3.792, 5.412], [10.164, 8.204, 6.86], [1.1, 6.589, 10.338], [0.529, 2.181, 14.344], [1.577, 0.17, 13.007], [8.679, 4.008, 11.494], [7.624, 4.59, 7.83], [2.35, 9.346, 10.787], [8.177, 9.555, 11.243], [3.967, 3.348, 11.058], [2.765, 1.277, 10.109], [8.337, 10.475, 8.091], [10.288, 6.881, 9.402], [7.386, 8.302, 9.139], [1.833, 3.784, 9.55], [8.151, 6.299, 13.189], [5.408, 3.419, 7.694], [9.9, 5.67, 8.396], [2.222, 9.288, 12.405], [5.176, 9.238, 13.607], [10.489, 1.35, 7.678], [3.357, 1.663, 6.398], [1.307, 6.433, 11.951], [8.288, 2.269, 6.759], [10.489, 5.683, 12.585], [2.607, 5.708, 12.471], [4.205, 1.466, 16.799], [7.856, 8.103, 10.619], [9.252, 4.658, 5.908], [2.946, 2.609, 7.679], [0.332, 9.541, 6.247], [5.388, 9.938, 15.02], [2.288, 4.052, 8.008], [7.985, 3.82, 6.44], [8.599, 2.178, 9.394], [7.843, 2.865, 10.66], [4.647, 9.438, 7.479], [2.806, 10.298, 9.544], [0.233, 6.815, 6.225], [1.908, 10.267, 8.197], [6.268, 4.406, 8.683], [8.918, 1.454, 7.997], [4.84, 5.424, 6.076], [9.048, 4.927, 12.773], [10.433, 8.205, 8.474], [1.172, 7.996, 12.675], [6.579, 3.714, 10.091], [7.622, 9.087, 7.754], [9.169, 7.158, 10.553], [4.16, 0.255, 6.626], [5.475, 5.844, 8.65], [1.725, 1.789, 13.316], [4.175, 7.852, 7.232], [10.364, 5.351, 6.864], [8.543, 8.26, 6.701], [1.026, 4.237, 7.007], [6.546, 6.62, 12.783], [6.665, 7.318, 11.336], [4.233, 2.712, 5.482], [7.422, 1.638, 11.632], [5.255, 3.833, 6.097], [3.046, 0.91, 20.493], [6.85, 0.947, 24.349], [7.153, 2.675, 20.271], [6.853, 4.447, 24.359], [1.599, 0.945, 24.35], [10.256, 9.378, 15.392], [2.894, 9.688, 23.98], [5.619, 7.81, 17.106], [9.91, 4.298, 18.924], [9.62, 2.695, 22.59], [9.534, 4.022, 16.893], [5.727, 1.085, 20.65], [4.441, 4.232, 17.007], [9.292, 7.947, 24.402], [6.898, 6.194, 22.397], [4.474, 4.455, 19.054], [0.567, 2.59, 18.799], [6.895, 9.697, 22.392], [1.904, 6.196, 20.265], [0.409, 6.175, 18.807], [5.735, 7.889, 20.543], [8.365, 0.985, 20.56], [6.899, 2.704, 22.395], [5.204, 3.291, 14.769], [0.221, 4.265, 15.339], [1.647, 6.191, 22.397], [2.897, 2.691, 23.983], [6.851, 7.948, 24.35], [9.765, 0.886, 19.153], [0.258, 6.17, 15.364], [8.146, 9.694, 23.976], [4.367, 9.69, 22.59], [0.233, 0.945, 22.876], [8.147, 2.693, 23.98], [0.582, 9.698, 18.82], [8.147, 6.194, 23.982], [2.896, 6.189, 23.985], [0.232, 7.944, 22.876], [4.04, 7.941, 24.407], [4.463, 0.978, 18.944], [4.045, 4.44, 24.409], [7.931, 7.816, 15.896], [5.481, 7.942, 22.879], [0.52, 7.949, 20.727], [4.369, 6.192, 22.596], [9.837, 8.023, 19.067], [1.599, 7.941, 24.352], [0.236, 4.444, 22.88], [0.525, 0.922, 20.756], [1.972, 9.686, 20.288], [9.292, 0.942, 24.401], [9.618, 9.695, 22.584], [8.338, 4.545, 20.206], [4.04, 0.936, 24.403], [1.649, 2.701, 22.396], [3.026, 4.507, 20.551], [0.525, 4.391, 20.701], [8.622, 9.674, 18.534], [7.185, 6.199, 20.323], [5.486, 4.444, 22.884], [5.792, 4.426, 20.734], [1.946, 2.688, 20.319], [2.147, 3.74, 15.844], [4.372, 2.694, 22.596], [1.645, 9.692, 22.393], [9.295, 4.442, 24.403], [5.481, 0.942, 22.877], [5.99, 2.789, 18.598], [4.45, 7.946, 18.962], [1.602, 4.444, 24.358], [8.402, 6.541, 18.244], [9.62, 6.194, 22.593], [7.986, 1.153, 16.26], [3.411, 9.658, 18.726], [8.542, 2.58, 18.683], [3.135, 2.25, 13.971], [3.845, 2.959, 15.862], [8.386, 7.828, 20.448], [3.392, 6.238, 18.73], [3.378, 2.742, 18.891], [8.197, 10.476, 13.595], [3.029, 7.928, 20.516], [7.428, 3.053, 16.852], [6.814, 9.826, 16.484], [9.864, 7.695, 14.369], [6.028, 5.948, 18.66], [7.149, 9.726, 20.201], [5.865, 10.116, 12.407], [7.052, 6.653, 16.972], [6.931, 5.138, 16.115], [5.808, 5.247, 12.783], [9.573, 0.691, 14.892], [5.912, 7.763, 13.744], [5.915, 10.077, 18.436], [4.055, 4.218, 12.87]]}, "run_times": ["melt and quench of 2 cells with the learned potential PET-MAD, 64 runs (167 atoms): 3,317 to 6,830 s each on 4 vCPUs (AMD EPYC).", "r²SCAN relaxation, 128 runs (167 atoms): 148 to 882 s each on 16 vCPUs (AMD EPYC, Intel Xeon).", "HSE06 single point, 4 runs (167 atoms): 535 to 853 s each on 16 vCPUs (AMD EPYC, Intel Xeon)."]}